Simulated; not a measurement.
{"formula": "La6RuIrPt2", "space_group": "R3", "property": "Mössbauer parameters", "of": {"nucleus": "99Ru"}, "method": {"name": "r²SCAN", "program": "dft", "known_error": "In our tests its isomer shifts missed 11 measured ones by 0.06 mm/s on average, of a range of 1.9."}, "notes": ["The parameters are for atoms at rest. Velocities are for the γ ray of 89.4 keV. The coupling is eQVzz, for the excited level's tabulated quadrupole moment Q of +231 mb (Stone, IAEA, INDC(NDS)-0833, 2021).", "The isomer shift is against Ru metal, from the density at the nucleus by a straight line that is fitted to the measured shifts of 11 sites. Four of those are complex ions, which we calculated in salts of our own choice. We haven't compared this nucleus's calculated couplings with measured ones.", "Spin–orbit coupling is left out, which can move the gradients at and beside Ir and Pt. In our tests it moved some heavy elements' by next to nothing, and Bi's in Bi₂Se₃ by over half."], "structure": {"cell": {"a": 7.264, "c": 20.156}, "sites": [["La", "9b", -0.0026, 0.6508, 0], ["La", "9b", 0.0132, 0.3305, 0.8323], ["Ru", "3a", 0, 0, 0.7556], ["Ir", "3a", 0, 0, 0.2518], ["Pt", "3a", 0, 0, 0.0771], ["Pt", "3a", 0, 0, 0.5782]], "relaxed_in": "r²SCAN", "starting_structure": "a calculated one from the Alexandria database"}, "values": {"sites": {"Ru": {"isomer_shift_mm_per_s": 0.29, "quadrupole_coupling_mm_per_s": -0.09, "Vzz_1e21_V_per_m2": -1.13, "asymmetry": 0, "Vzz_axis": "along c"}}}, "ground_state": {"method": "r²SCAN", "program": "dft", "energy_above_hull_meV_per_atom": 55, "magnetic_order": "none"}, "notes_on_the_results": {"notes": ["By Löwdin's projections, Ru's d orbitals hold 7.61 electrons, and dxy + dx²−y² − (dxz + dyz)/2 − dz² is +0.03, with z along the axis of Vzz. These counts move charge from anions to cations, so they compare only between sites with like neighbours, and to about 0.03 electron. A positive imbalance makes Vzz more positive, but uneven p orbitals, which aren't counted, often outweigh it."]}, "run_times": {"this_property": ["r²SCAN single point with electric field gradients, 2 runs (10 atoms): 32 s (9×9×9 k-mesh) and 73 s (1,600 k-points) on 16 vCPUs (AMD EPYC).", "r²SCAN single point (10 atoms, 324 k-points): 19 s on 16 vCPUs (AMD EPYC).", "Together these used 33 vCPU-minutes."]}}